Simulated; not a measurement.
{"material": "ZrOs on 6H-SiC(000-1)", "family": "contacts to silicon carbide", "design": {"semiconductor": "6H-SiC", "face": "(000-1)", "contact": "ZrOs"}, "name": "ZrOs on 6H-SiC(000-1)", "semiconductor": "6H-SiC", "semiconductor_face": "(000-1)", "contact": "ZrOs", "contact_structure": "relaxed from COD 1523503", "contact_space_group": "Pm-3m", "spin": "none, so any magnetic order is left out", "terminating_element": null, "segregated_element": null, "method": "Periodic cells of alternating semiconductor and contact, each with two interfaces and its own orientation of the contact, which takes the strain. The learned potential PET-MAD chose each cell's endings and arrangement. Our DFT code then relaxed all but the semiconductor's middle in r²SCAN (PAW, 480 eV). A barrier joins r²SCAN's Fermi level to the bulk's HSE06 band edges through the electrostatic potential in that middle, with spin–orbit coupling in the valence edge. It is the named face's, and the interface energy is the mean of that face's and the opposite one's. The interface energy is against the bulk semiconductor and the strained contact, whose strain energy is the learned potential's, at the chemical potentials given, which are in the middle of any range that is left free, and against the pure element for any added atoms. That with no reservoir has each cell at the potentials that favour it least, of those that the two crystals allow. A relaxation has settled once its forces are under 0.12 eV/Å and the next step promises under 0.03 eV, or once they are under 0.35 eV/Å and two steps have gained under 0.03 eV.", "check_against_measurements": {"summary": "This method failed its comparison with measurements on such contacts. Against 8 published barriers of cleanly laid or reacted contacts on bare 6H-SiC, it was 0.39 eV off (root mean square), and 0.18 eV too high on average. Seven more, on oxygen-covered 3C-SiC, were 0.71 eV too low. Over all 15, the difference between two contacts was 0.51 eV off, which is worse than the 0.41 eV of predicting none, and had the right sign in only 12 of 23 pairs that differ by 0.2 eV or more. Most compounds, and interface energies, are unchecked. The calculated gaps are 0.11 to 0.14 eV under the measured ones in Hara's thesis (Kyoto University). So these values are this method's, and aren't known to be a real contact's.", "properties": {}}, "notes": ["on this polar face the barrier is rough, as the potential's slope in the semiconductor's middle is followed in a straight line to the face", "every interface is clean and at 0 K; the search lets the outer 3 to 4 Å of each crystal mix, which for a reactive metal can take up most or all of the contact, as that may be only 11 Å thick", "the search is short and can miss the lowest arrangement, and the barriers have no image lowering or band bending", "the k-mesh is shifted to leave out the zone's centre, so states at a band's very edge aren't sampled; a negative barrier means that the Fermi level lies in the band, and its size is rough", "VASP supplied the band edges' small steps from the k-mesh to the true extrema, and the spin–orbit shift", "the search could add or remove outer atoms, so the element that meets the contact needn't be the one that usually ends this face"], "caution": "Some of these results are doubtful; see the notes after them.", "electron_barrier_eV": 1.32, "hole_barrier_eV": 1.58, "hse06_band_gap_eV": 2.91, "interface_energy_J_per_m2": 2.37, "interface_energy_with_no_reservoir_J_per_m2": 2.77, "values_are": "means over the cells", "cells_without_a_result": 0, "barrier_standard_error_eV": 0.37, "barrier_standard_error_is": "from these cells' scatter", "chemical_potentials_against_the_elements_eV": {"Si": -0.36, "C": -0.36, "Zr": -0.63, "Os": -0.63}, "cells": [{"contact_face": "(111)", "contact_strains_percent": [1.6, 1.6], "area_angstrom2": 57.4, "formula": "C56Os20Si64Zr19", "electron_barrier_eV": 0.95, "hole_barrier_eV": 1.95, "interface_energy_J_per_m2": 2.17, "rough_electron_barrier_at_the_opposite_face_eV": 1.11, "k_mesh": [4, 4, 1], "largest_force_eV_per_angstrom": 0.104, "relaxation_settled": true, "thickest_mixed_layer_angstrom": 1.7, "contact_atoms": 39, "contact_atoms_over_3.6_angstrom_from_the_semiconductors": 21, "structure_from_the_learned_potential": {"lattice_angstrom": [[6.153, 5.329, 0.0], [-7.692, 2.664, 0.0], [-4.387, -1.521, 34.889]], "species": ["Zr", "Zr", "Zr", "Os", "Os", "Os", "Zr", "Zr", "Zr", "Si", "Os", "Os", "Si", "Si", "Si", "Si", "Si", "Si", "Si", "C", "C", "C", "C", "C", "C", "C", "Si", "Si", "Si", "Si", "Si", "Si", "Si", "C", "C", "C", "C", "C", "C", "C", "Si", "Si", "Si", "Si", "Si", "Si", "Si", "C", "C", "C", "C", "C", "C", "C", "Si", "Si", "Si", "Si", "Si", "Si", "Si", "C", "C", "C", "C", "C", "C", "C", "Si", "Si", "Si", "Si", "Si", "Si", "Si", "C", "C", "C", "C", "C", "C", "C", "Si", "Si", "Si", "Si", "Si", "Si", "Si", "C", "C", "C", "C", "C", "C", "C", "Si", "Si", "Si", "Si", "Si", "Si", "Si", "C", "C", "C", "C", "C", "C", "C", "Si", "Si", "Si", "Si", "Si", "Si", "Si", "C", "C", "C", "C", "C", "C", "C", "Zr", "Si", "Si", "Si", "Si", "Si", "Si", "Si", "Os", "Os", "Os", "Zr", "Zr", "Zr", "Os", "Os", "Os", "Zr", "Zr", "Zr", "Os", "Os", "Os", "Zr", "Zr", "Zr", "Os", "Os", "Os", "Zr", "Zr", "Zr", "Os", "Os", "Os"], "cartesian_positions_angstrom": [[0.008, 7.11, -15.16], [3.084, 3.557, -14.929], [-1.531, 2.669, -14.943], [5.197, 5.295, -14.014], [-4.157, 3.516, -14.025], [0.515, 4.514, -14.02], [-2.12, 5.28, -13.059], [2.649, 6.186, -13.058], [1.024, 1.861, -13.056], [0.0, 7.1, -12.672], [-1.536, 2.664, -12.334], [3.077, 3.556, -12.116], [1.553, 4.433, -10.411], [4.598, 4.435, -10.411], [-4.615, 4.462, -10.409], [-1.542, 4.318, -10.398], [-0.107, 1.844, -10.398], [-2.967, 1.839, -10.397], [0.0, 7.108, -10.378], [-6.188, 3.576, -9.839], [1.574, 6.239, -9.839], [-1.54, 6.18, -9.839], [3.076, 3.555, -9.728], [-3.118, 3.57, -9.698], [0.032, 3.584, -9.698], [-1.53, 0.849, -9.699], [-1.539, 6.207, -7.902], [1.55, 6.225, -7.902], [-6.163, 3.562, -7.902], [3.078, 3.555, -7.854], [-3.088, 3.559, -7.84], [0.01, 3.563, -7.84], [-1.536, 0.878, -7.84], [-4.63, 2.665, -7.261], [0.007, 5.344, -7.261], [-1.53, 7.983, -7.261], [-3.072, 5.338, -7.242], [3.069, 5.331, -7.244], [1.544, 2.659, -7.243], [-1.538, 2.666, -7.241], [-4.621, 2.664, -5.356], [-3.073, 5.334, -5.347], [-1.537, 2.666, -5.348], [0.004, 5.337, -5.356], [0.005, -0.004, -5.356], [1.541, 2.661, -5.347], [3.072, 5.33, -5.347], [-6.155, 3.552, -4.719], [3.077, 3.553, -4.718], [-3.08, 3.554, -4.724], [-1.535, 6.217, -4.719], [-1.537, 0.885, -4.724], [0.003, 3.556, -4.724], [1.538, 6.22, -4.719], [-6.153, 3.553, -2.831], [3.077, 3.553, -2.831], [-3.077, 3.553, -2.831], [-1.538, 6.217, -2.831], [-1.538, 0.888, -2.831], [0.0, 3.553, -2.831], [1.538, 6.217, -2.831], [0.0, 1.776, -2.204], [1.538, 4.441, -2.204], [-4.615, 4.441, -2.204], [4.615, 4.441, -2.204], [-3.077, 1.776, -2.204], [-1.538, 4.441, -2.204], [0.0, 7.105, -2.204], [0.0, 1.776, -0.317], [1.538, 4.441, -0.317], [-4.615, 4.441, -0.317], [4.615, 4.441, -0.317], [-3.077, 1.776, -0.317], [-1.538, 4.441, -0.317], [0.0, 7.105, -0.317], [-4.615, 2.664, 0.307], [-3.077, 5.329, 0.307], [-1.538, 2.664, 0.307], [0.0, 5.329, 0.307], [0.0, 0.0, 0.307], [1.538, 2.664, 0.307], [3.077, 5.329, 0.307], [-4.615, 2.664, 2.2], [-3.077, 5.329, 2.2], [-1.538, 2.664, 2.2], [0.0, 5.329, 2.2], [0.0, 0.0, 2.2], [1.538, 2.664, 2.2], [3.077, 5.329, 2.2], [0.0, 1.776, 2.831], [1.538, 4.441, 2.831], [-4.615, 4.441, 2.831], [4.615, 4.441, 2.831], [-3.077, 1.776, 2.831], [-1.538, 4.441, 2.831], [0.0, 7.105, 2.831], [0.008, 1.781, 4.704], [1.541, 4.442, 4.718], [-4.62, 4.437, 4.716], [4.618, 4.441, 4.713], [-3.09, 1.776, 4.713], [-1.538, 4.432, 4.719], [0.004, 7.096, 4.726], [-6.157, 3.55, 5.345], [3.083, 3.55, 5.341], [-3.082, 3.552, 5.358], [-1.544, 6.204, 5.351], [-1.539, 0.906, 5.306], [0.006, 3.549, 5.355], [1.542, 6.205, 5.377], [-1.534, 0.939, 7.169], [3.071, 3.567, 7.221], [-3.091, 3.55, 7.244], [0.011, 3.559, 7.245], [-1.528, 6.218, 7.236], [-6.199, 3.527, 7.236], [1.583, 6.175, 7.298], [6.118, 5.329, 7.821], [-4.644, 2.627, 7.837], [3.146, 5.324, 7.863], [1.557, 2.662, 7.86], [0.003, 5.322, 7.877], [-1.528, 2.701, 7.883], [-3.108, 5.331, 7.924], [4.686, 4.863, 9.514], [-4.858, 2.825, 9.673], [1.906, 2.486, 9.706], [-0.32, 5.214, 9.734], [-1.436, 3.092, 9.772], [-3.161, 4.742, 9.822], [0.801, 0.873, 10.971], [2.698, 5.688, 11.184], [0.414, 6.68, 11.395], [3.33, 3.253, 11.507], [-1.382, 1.68, 11.624], [0.613, 3.759, 12.125], [-3.733, 3.08, 12.306], [-2.296, 7.223, 12.585], [1.279, 1.149, 13.338], [-1.772, 4.676, 13.415], [2.78, 5.597, 13.501], [0.294, 6.448, 14.309], [3.245, 2.915, 14.326], [-1.292, 2.057, 14.358], [-3.868, 2.933, 15.222], [5.367, 4.695, 15.278], [0.751, 3.801, 15.221], [2.788, 5.595, 16.213], [-1.803, 4.697, 16.166], [1.264, 1.141, 16.189], [3.309, 2.917, 17.09], [-1.303, 2.039, 17.134], [0.237, 6.473, 17.116], [-3.858, 2.906, 18.079], [5.382, 4.714, 18.076], [0.721, 3.817, 18.082], [2.791, 5.614, 19.02], [-1.792, 4.69, 19.017], [1.24, 1.129, 19.013]]}, "structure_relaxed_in_r2scan": {"lattice_angstrom": [[6.153, 5.329, 0.0], [-7.692, 2.664, 0.0], [-4.382, -1.55, 34.937]], "species": ["Zr", "Zr", "Zr", "Os", "Os", "Os", "Zr", "Zr", "Zr", "Si", "Os", "Os", "Si", "Si", "Si", "Si", "Si", "Si", "Si", "C", "C", "C", "C", "C", "C", "C", "Si", "Si", "Si", "Si", "Si", "Si", "Si", "C", "C", "C", "C", "C", "C", "C", "Si", "Si", "Si", "Si", "Si", "Si", "Si", "C", "C", "C", "C", "C", "C", "C", "Si", "Si", "Si", "Si", "Si", "Si", "Si", "C", "C", "C", "C", "C", "C", "C", "Si", "Si", "Si", "Si", "Si", "Si", "Si", "C", "C", "C", "C", "C", "C", "C", "Si", "Si", "Si", "Si", "Si", "Si", "Si", "C", "C", "C", "C", "C", "C", "C", "Si", "Si", "Si", "Si", "Si", "Si", "Si", "C", "C", "C", "C", "C", "C", "C", "Si", "Si", "Si", "Si", "Si", "Si", "Si", "C", "C", "C", "C", "C", "C", "C", "Zr", "Si", "Si", "Si", "Si", "Si", "Si", "Si", "Os", "Os", "Os", "Zr", "Zr", "Zr", "Os", "Os", "Os", "Zr", "Zr", "Zr", "Os", "Os", "Os", "Zr", "Zr", "Zr", "Os", "Os", "Os", "Zr", "Zr", "Zr", "Os", "Os", "Os"], "cartesian_positions_angstrom": [[0.001, 7.087, -15.194], [3.08, 3.544, -14.961], [-1.532, 2.655, -14.994], [5.167, 5.303, -14.081], [-4.135, 3.519, -14.081], [0.512, 4.455, -14.094], [-2.139, 5.232, -13.073], [2.674, 6.173, -13.069], [1.0, 1.895, -13.059], [-0.016, 7.112, -12.685], [-1.543, 2.656, -12.395], [3.079, 3.551, -12.093], [1.543, 4.432, -10.404], [4.608, 4.441, -10.404], [-4.609, 4.448, -10.403], [-1.546, 4.322, -10.412], [-0.101, 1.846, -10.408], [-2.966, 1.827, -10.412], [-0.001, 7.108, -10.374], [-6.183, 3.573, -9.826], [1.569, 6.234, -9.829], [-1.538, 6.184, -9.825], [3.077, 3.553, -9.744], [-3.11, 3.561, -9.696], [0.025, 3.579, -9.694], [-1.528, 0.853, -9.694], [-1.539, 6.206, -7.896], [1.55, 6.223, -7.897], [-6.163, 3.561, -7.896], [3.078, 3.553, -7.861], [-3.091, 3.556, -7.846], [0.01, 3.565, -7.844], [-1.532, 0.874, -7.845], [-4.63, 2.664, -7.252], [0.007, 5.343, -7.25], [-1.529, 7.982, -7.25], [-3.075, 5.337, -7.242], [3.07, 5.327, -7.242], [1.545, 2.661, -7.242], [-1.538, 2.665, -7.237], [-4.621, 2.663, -5.354], [-3.074, 5.335, -5.348], [-1.538, 2.665, -5.349], [0.002, 5.336, -5.354], [0.005, -0.005, -5.354], [1.542, 2.66, -5.349], [3.071, 5.328, -5.349], [-6.154, 3.552, -4.716], [3.077, 3.553, -4.716], [-3.079, 3.554, -4.722], [-1.536, 6.217, -4.716], [-1.538, 0.885, -4.721], [0.003, 3.555, -4.721], [1.538, 6.22, -4.716], [-6.153, 3.553, -2.831], [3.077, 3.553, -2.831], [-3.077, 3.553, -2.831], [-1.538, 6.217, -2.831], [-1.538, 0.888, -2.831], [0.0, 3.553, -2.831], [1.538, 6.217, -2.831], [0.0, 1.776, -2.204], [1.538, 4.441, -2.204], [-4.615, 4.441, -2.204], [4.615, 4.441, -2.204], [-3.077, 1.776, -2.204], [-1.538, 4.441, -2.204], [0.0, 7.105, -2.204], [0.0, 1.776, -0.317], [1.538, 4.441, -0.317], [-4.615, 4.441, -0.317], [4.615, 4.441, -0.317], [-3.077, 1.776, -0.317], [-1.538, 4.441, -0.317], [0.0, 7.105, -0.317], [-4.615, 2.664, 0.307], [-3.077, 5.329, 0.307], [-1.538, 2.664, 0.307], [0.0, 5.329, 0.307], [0.0, 0.0, 0.307], [1.538, 2.664, 0.307], [3.077, 5.329, 0.307], [-4.615, 2.664, 2.2], [-3.077, 5.329, 2.2], [-1.538, 2.664, 2.2], [0.0, 5.329, 2.2], [0.0, 0.0, 2.2], [1.538, 2.664, 2.2], [3.077, 5.329, 2.2], [0.0, 1.776, 2.831], [1.538, 4.441, 2.831], [-4.615, 4.441, 2.831], [4.615, 4.441, 2.831], [-3.077, 1.776, 2.831], [-1.538, 4.441, 2.831], [0.0, 7.105, 2.831], [0.008, 1.786, 4.706], [1.541, 4.448, 4.722], [-4.618, 4.442, 4.717], [4.617, 4.447, 4.715], [-3.091, 1.779, 4.718], [-1.536, 4.438, 4.722], [0.004, 7.101, 4.729], [-6.156, 3.556, 5.337], [3.083, 3.554, 5.334], [-3.08, 3.556, 5.356], [-1.546, 6.21, 5.348], [-1.538, 0.913, 5.308], [0.007, 3.554, 5.354], [1.539, 6.211, 5.377], [-1.531, 0.946, 7.174], [3.075, 3.58, 7.217], [-3.085, 3.562, 7.244], [0.011, 3.568, 7.25], [-1.524, 6.231, 7.24], [-6.192, 3.542, 7.224], [1.574, 6.189, 7.302], [6.125, 5.345, 7.82], [-4.642, 2.648, 7.839], [3.14, 5.338, 7.861], [1.559, 2.674, 7.849], [-0.002, 5.329, 7.885], [-1.528, 2.707, 7.894], [-3.104, 5.342, 7.92], [4.666, 4.872, 9.502], [-4.869, 2.87, 9.672], [1.876, 2.542, 9.707], [-0.305, 5.216, 9.756], [-1.453, 3.093, 9.804], [-3.192, 4.744, 9.824], [0.817, 0.939, 11.004], [2.689, 5.708, 11.165], [0.433, 6.723, 11.415], [3.36, 3.317, 11.49], [-1.388, 1.655, 11.642], [0.631, 3.727, 12.029], [-3.712, 3.057, 12.33], [-2.25, 7.171, 12.542], [1.258, 1.124, 13.388], [-1.783, 4.644, 13.461], [2.802, 5.576, 13.498], [0.294, 6.42, 14.302], [3.237, 2.897, 14.284], [-1.282, 2.021, 14.367], [-3.866, 2.906, 15.226], [5.366, 4.66, 15.29], [0.757, 3.776, 15.225], [2.8, 5.552, 16.222], [-1.813, 4.672, 16.181], [1.269, 1.106, 16.198], [3.312, 2.892, 17.084], [-1.304, 1.998, 17.152], [0.241, 6.443, 17.108], [-3.856, 2.865, 18.071], [5.383, 4.675, 18.09], [0.722, 3.782, 18.065], [2.792, 5.56, 19.029], [-1.795, 4.653, 19.018], [1.249, 1.087, 19.012]]}}, {"contact_face": "(111)", "contact_strains_percent": [-0.3, -0.3], "area_angstrom2": 73.8, "formula": "C67Os24Si70Zr27", "electron_barrier_eV": 1.69, "hole_barrier_eV": 1.21, "interface_energy_J_per_m2": 2.56, "rough_electron_barrier_at_the_opposite_face_eV": 1.17, "depth_of_the_deepest_atom_whose_bonding_differs_from_the_bulks_angstrom": 5.1, "k_mesh": [4, 4, 1], "largest_force_eV_per_angstrom": 0.163, "relaxation_settled": true, "thickest_mixed_layer_angstrom": 0.9, "contact_atoms": 51, "contact_atoms_over_3.6_angstrom_from_the_semiconductors": 28, "structure_from_the_learned_potential": {"lattice_angstrom": [[9.23, 0.0, 0.0], [4.615, 7.993, 0.0], [-2.097, -1.162, 32.352]], "species": ["Os", "Os", "Os", "Os", "Zr", "Zr", "Zr", "Zr", "Os", "Os", "Os", "Os", "Zr", "Zr", "Zr", "Zr", "C", "C", "C", "C", "Si", "Si", "Si", "Si", "Si", "C", "C", "C", "C", "C", "C", "C", "Si", "Si", "C", "C", "Si", "Si", "Si", "Si", "Si", "Si", "Si", "Si", "Si", "Si", "Si", "C", "C", "C", "C", "C", "C", "C", "C", "C", "Si", "Si", "Si", "Si", "Si", "Si", "Si", "Si", "Si", "C", "C", "C", "C", "C", "C", "C", "C", "C", "Si", "Si", "Si", "Si", "Si", "Si", "Si", "Si", "Si", "C", "C", "C", "C", "C", "C", "C", "C", "C", "Si", "Si", "Si", "Si", "Si", "Si", "Si", "Si", "Si", "C", "C", "C", "C", "C", "C", "C", "C", "C", "Si", "Si", "Si", "Si", "Si", "Si", "Si", "Si", "Si", "C", "C", "C", "C", "C", "C", "C", "C", "C", "Si", "Si", "Si", "Si", "Si", "Si", "Si", "Si", "Si", "C", "C", "C", "C", "C", "C", "C", "C", "C", "Si", "Si", "Si", "Si", "Si", "Si", "Zr", "Zr", "Zr", "Si", "Os", "Os", "Os", "Os", "Zr", "Zr", "Zr", "Zr", "Os", "Os", "Os", "Os", "Zr", "Zr", "Zr", "Zr", "Os", "Os", "Os", "Os", "Zr", "Zr", "Zr", "Zr", "Os", "Os", "Os", "Os", "Zr", "Zr", "Zr", "Zr"], "cartesian_positions_angstrom": [[6.105, 0.425, -13.264], [8.434, 4.449, -13.228], [3.793, 4.452, -13.215], [1.481, 0.438, -13.201], [6.108, 3.097, -12.212], [8.413, 7.118, -12.182], [10.722, 3.129, -12.189], [13.049, 7.068, -12.121], [3.795, 1.871, -11.499], [8.362, 1.748, -11.463], [6.178, 5.704, -11.329], [10.758, 5.798, -11.367], [6.129, 0.383, -10.44], [8.447, 4.488, -10.374], [3.831, 4.468, -10.277], [1.467, 0.43, -10.327], [6.19, 3.9, -9.958], [3.848, 0.692, -9.969], [4.905, 6.508, -9.901], [9.392, 2.407, -9.929], [10.812, 5.925, -8.698], [4.431, 0.718, -8.168], [6.165, 3.521, -8.072], [4.738, 6.216, -8.033], [9.268, 3.084, -8.146], [9.233, 4.981, -8.355], [10.67, 7.767, -8.329], [3.095, 5.253, -7.537], [4.655, 2.5, -7.395], [7.634, 2.505, -7.323], [9.135, -0.11, -7.182], [7.754, 7.785, -7.186], [7.376, 0.604, -7.376], [7.986, 5.897, -7.369], [1.561, 2.526, -7.224], [6.211, 5.238, -7.249], [3.068, 3.377, -7.931], [1.531, 0.71, -7.709], [0.021, -0.039, -5.298], [1.533, 2.662, -5.354], [3.043, 5.314, -5.504], [3.108, -0.015, -5.309], [4.632, 2.623, -5.441], [6.11, 5.293, -5.348], [6.264, 0.056, -5.309], [7.7, 2.675, -5.384], [9.126, 5.385, -5.318], [7.775, 0.93, -4.646], [9.224, 3.584, -4.759], [10.756, 6.227, -4.817], [1.559, 0.884, -4.716], [3.088, 3.548, -4.79], [4.569, 6.176, -4.741], [4.655, 0.879, -4.738], [6.148, 3.522, -4.743], [7.609, 6.235, -4.642], [7.692, 0.888, -2.831], [9.23, 3.553, -2.831], [10.768, 6.217, -2.831], [1.538, 0.888, -2.831], [3.077, 3.553, -2.831], [4.615, 6.217, -2.831], [4.615, 0.888, -2.831], [6.153, 3.553, -2.831], [7.692, 6.217, -2.831], [6.153, 1.776, -2.204], [7.692, 4.441, -2.204], [9.23, 7.105, -2.204], [9.23, 1.776, -2.204], [10.768, 4.441, -2.204], [12.307, 7.105, -2.204], [3.077, 1.776, -2.204], [4.615, 4.441, -2.204], [6.153, 7.105, -2.204], [6.153, 1.776, -0.317], [7.692, 4.441, -0.317], [9.23, 7.105, -0.317], [9.23, 1.776, -0.317], [10.768, 4.441, -0.317], [12.307, 7.105, -0.317], [3.077, 1.776, -0.317], [4.615, 4.441, -0.317], [6.153, 7.105, -0.317], [0.0, 0.0, 0.307], [1.538, 2.664, 0.307], [3.077, 5.329, 0.307], [3.077, 0.0, 0.307], [4.615, 2.664, 0.307], [6.153, 5.329, 0.307], [6.153, 0.0, 0.307], [7.692, 2.664, 0.307], [9.23, 5.329, 0.307], [0.0, 0.0, 2.2], [1.538, 2.664, 2.2], [3.077, 5.329, 2.2], [3.077, 0.0, 2.2], [4.615, 2.664, 2.2], [6.153, 5.329, 2.2], [6.153, 0.0, 2.2], [7.692, 2.664, 2.2], [9.23, 5.329, 2.2], [6.153, 1.776, 2.831], [7.692, 4.441, 2.831], [9.23, 7.105, 2.831], [9.23, 1.776, 2.831], [10.768, 4.441, 2.831], [12.307, 7.105, 2.831], [3.077, 1.776, 2.831], [4.615, 4.441, 2.831], [6.153, 7.105, 2.831], [6.152, 1.764, 4.732], [7.696, 4.442, 4.717], [9.217, 7.109, 4.72], [9.241, 1.762, 4.738], [10.77, 4.442, 4.702], [12.31, 7.117, 4.715], [3.066, 1.758, 4.732], [4.616, 4.44, 4.712], [6.155, 7.116, 4.729], [7.693, 0.889, 5.386], [9.239, 3.548, 5.325], [10.764, 6.232, 5.314], [1.539, 0.879, 5.41], [3.072, 3.542, 5.308], [4.618, 6.223, 5.324], [4.61, 0.879, 5.377], [6.16, 3.547, 5.335], [7.683, 6.216, 5.36], [10.764, 6.24, 7.182], [3.03, 3.525, 7.179], [6.165, 3.541, 7.207], [9.295, 3.534, 7.2], [4.603, 6.255, 7.204], [7.679, 6.238, 7.264], [4.574, 0.86, 7.292], [7.731, 0.876, 7.308], [1.538, 0.867, 7.394], [12.284, 5.325, 7.706], [9.251, 5.334, 7.767], [4.609, 2.669, 7.797], [6.13, 5.306, 7.831], [7.726, 2.692, 7.859], [6.153, 0.007, 7.893], [1.55, 2.666, 7.92], [4.6, 7.961, 7.962], [7.698, 7.959, 7.983], [3.17, 5.17, 9.54], [4.386, 3.069, 9.588], [9.316, 5.128, 9.619], [5.642, 5.189, 9.632], [8.107, 3.034, 9.668], [10.793, 7.918, 9.807], [8.086, 7.528, 10.308], [13.545, 7.61, 10.342], [10.895, 2.906, 10.364], [6.277, 3.309, 11.143], [10.932, 5.902, 11.282], [4.108, 1.9, 11.577], [8.612, 1.901, 11.667], [6.315, 5.99, 11.698], [8.615, 4.633, 12.357], [6.335, 0.57, 12.446], [3.993, 4.637, 12.419], [1.692, 0.638, 12.598], [10.941, 3.307, 13.357], [8.642, 7.259, 13.405], [13.216, 7.253, 13.416], [6.321, 3.277, 13.496], [8.621, 1.958, 14.447], [10.921, 5.932, 14.318], [4.022, 1.949, 14.419], [6.318, 5.94, 14.454], [1.699, 0.618, 15.337], [4.0, 4.608, 15.299], [6.318, 0.604, 15.315], [8.634, 4.61, 15.299], [6.317, 3.283, 16.326], [8.643, 7.259, 16.277], [10.94, 3.307, 16.276], [13.216, 7.251, 16.291], [8.624, 1.947, 17.245], [10.939, 5.934, 17.226], [4.011, 1.952, 17.22], [6.307, 5.938, 17.249], [4.003, 4.604, 18.212], [1.696, 0.627, 18.139], [8.647, 4.619, 18.188], [6.313, 0.586, 18.152]]}, "structure_relaxed_in_r2scan": {"lattice_angstrom": [[9.23, 0.0, 0.0], [4.615, 7.993, 0.0], [-1.845, -1.219, 32.307]], "species": ["Os", "Os", "Os", "Os", "Zr", "Zr", "Zr", "Zr", "Os", "Os", "Os", "Os", "Zr", "Zr", "Zr", "Zr", "C", "C", "C", "C", "Si", "Si", "Si", "Si", "Si", "C", "C", "C", "C", "C", "C", "C", "Si", "Si", "C", "C", "Si", "Si", "Si", "Si", "Si", "Si", "Si", "Si", "Si", "Si", "Si", "C", "C", "C", "C", "C", "C", "C", "C", "C", "Si", "Si", "Si", "Si", "Si", "Si", "Si", "Si", "Si", "C", "C", "C", "C", "C", "C", "C", "C", "C", "Si", "Si", "Si", "Si", "Si", "Si", "Si", "Si", "Si", "C", "C", "C", "C", "C", "C", "C", "C", "C", "Si", "Si", "Si", "Si", "Si", "Si", "Si", "Si", "Si", "C", "C", "C", "C", "C", "C", "C", "C", "C", "Si", "Si", "Si", "Si", "Si", "Si", "Si", "Si", "Si", "C", "C", "C", "C", "C", "C", "C", "C", "C", "Si", "Si", "Si", "Si", "Si", "Si", "Si", "Si", "Si", "C", "C", "C", "C", "C", "C", "C", "C", "C", "Si", "Si", "Si", "Si", "Si", "Si", "Zr", "Zr", "Zr", "Si", "Os", "Os", "Os", "Os", "Zr", "Zr", "Zr", "Zr", "Os", "Os", "Os", "Os", "Zr", "Zr", "Zr", "Zr", "Os", "Os", "Os", "Os", "Zr", "Zr", "Zr", "Zr", "Os", "Os", "Os", "Os", "Zr", "Zr", "Zr", "Zr"], "cartesian_positions_angstrom": [[6.096, 0.468, -13.273], [8.407, 4.485, -13.222], [3.799, 4.504, -13.21], [1.463, 0.459, -13.192], [6.101, 3.134, -12.216], [8.394, 7.148, -12.101], [10.725, 3.163, -12.144], [13.042, 7.121, -12.106], [3.788, 2.023, -11.411], [8.306, 1.761, -11.444], [6.181, 5.702, -11.295], [10.775, 5.824, -11.344], [6.077, 0.409, -10.402], [8.444, 4.47, -10.35], [3.805, 4.532, -10.258], [1.466, 0.494, -10.323], [6.157, 3.91, -9.947], [3.799, 0.596, -10.023], [4.974, 6.558, -9.886], [9.436, 2.429, -9.958], [10.794, 5.938, -8.714], [4.41, 0.695, -8.179], [6.153, 3.51, -8.054], [4.732, 6.222, -8.017], [9.277, 3.089, -8.151], [9.22, 4.995, -8.376], [10.675, 7.772, -8.34], [3.093, 5.242, -7.561], [4.646, 2.479, -7.401], [7.642, 2.506, -7.337], [9.127, -0.11, -7.175], [7.752, 7.771, -7.174], [7.386, 0.611, -7.379], [7.972, 5.894, -7.37], [1.565, 2.523, -7.236], [6.199, 5.23, -7.247], [3.074, 3.364, -7.95], [1.533, 0.698, -7.724], [0.018, -0.037, -5.296], [1.531, 2.664, -5.362], [3.039, 5.314, -5.498], [3.106, -0.024, -5.303], [4.629, 2.611, -5.441], [6.105, 5.293, -5.345], [6.255, 0.057, -5.312], [7.707, 2.672, -5.387], [9.127, 5.379, -5.321], [7.772, 0.928, -4.645], [9.226, 3.576, -4.752], [10.756, 6.227, -4.811], [1.559, 0.886, -4.719], [3.088, 3.544, -4.792], [4.568, 6.177, -4.736], [4.644, 0.876, -4.728], [6.149, 3.52, -4.749], [7.606, 6.228, -4.634], [7.692, 0.888, -2.831], [9.23, 3.553, -2.831], [10.768, 6.217, -2.831], [1.538, 0.888, -2.831], [3.077, 3.553, -2.831], [4.615, 6.217, -2.831], [4.615, 0.888, -2.831], [6.153, 3.553, -2.831], [7.692, 6.217, -2.831], [6.153, 1.776, -2.204], [7.692, 4.441, -2.204], [9.23, 7.105, -2.204], [9.23, 1.776, -2.204], [10.768, 4.441, -2.204], [12.307, 7.105, -2.204], [3.077, 1.776, -2.204], [4.615, 4.441, -2.204], [6.153, 7.105, -2.204], [6.153, 1.776, -0.317], [7.692, 4.441, -0.317], [9.23, 7.105, -0.317], [9.23, 1.776, -0.317], [10.768, 4.441, -0.317], [12.307, 7.105, -0.317], [3.077, 1.776, -0.317], [4.615, 4.441, -0.317], [6.153, 7.105, -0.317], [0.0, 0.0, 0.307], [1.538, 2.664, 0.307], [3.077, 5.329, 0.307], [3.077, 0.0, 0.307], [4.615, 2.664, 0.307], [6.153, 5.329, 0.307], [6.153, 0.0, 0.307], [7.692, 2.664, 0.307], [9.23, 5.329, 0.307], [0.0, 0.0, 2.2], [1.538, 2.664, 2.2], [3.077, 5.329, 2.2], [3.077, 0.0, 2.2], [4.615, 2.664, 2.2], [6.153, 5.329, 2.2], [6.153, 0.0, 2.2], [7.692, 2.664, 2.2], [9.23, 5.329, 2.2], [6.153, 1.776, 2.831], [7.692, 4.441, 2.831], [9.23, 7.105, 2.831], [9.23, 1.776, 2.831], [10.768, 4.441, 2.831], [12.307, 7.105, 2.831], [3.077, 1.776, 2.831], [4.615, 4.441, 2.831], [6.153, 7.105, 2.831], [6.148, 1.769, 4.727], [7.697, 4.45, 4.722], [9.216, 7.108, 4.722], [9.236, 1.765, 4.738], [10.763, 4.44, 4.707], [12.304, 7.116, 4.713], [3.071, 1.767, 4.729], [4.616, 4.437, 4.712], [6.148, 7.126, 4.725], [7.682, 0.89, 5.37], [9.234, 3.552, 5.337], [10.759, 6.224, 5.327], [1.545, 0.894, 5.396], [3.071, 3.548, 5.313], [4.613, 6.22, 5.307], [4.616, 0.88, 5.377], [6.167, 3.548, 5.33], [7.677, 6.228, 5.36], [10.737, 6.218, 7.198], [3.031, 3.536, 7.188], [6.169, 3.543, 7.202], [9.268, 3.548, 7.221], [4.597, 6.262, 7.177], [7.66, 6.265, 7.268], [4.58, 0.876, 7.29], [7.726, 0.868, 7.284], [1.538, 0.902, 7.366], [12.286, 5.329, 7.706], [9.199, 5.35, 7.841], [4.616, 2.685, 7.804], [6.117, 5.315, 7.799], [7.72, 2.665, 7.855], [6.144, -0.022, 7.908], [1.54, 2.698, 7.931], [4.612, 7.975, 7.914], [7.692, 7.999, 7.972], [3.239, 5.303, 9.547], [4.433, 3.108, 9.606], [9.125, 5.074, 9.715], [5.675, 5.207, 9.606], [8.124, 2.878, 9.687], [11.23, 7.645, 9.716], [8.463, 7.689, 10.184], [13.834, 7.675, 10.246], [10.969, 3.004, 10.355], [6.364, 3.298, 11.122], [10.875, 5.781, 11.259], [4.285, 1.915, 11.624], [8.929, 1.844, 11.715], [6.726, 5.991, 11.542], [8.837, 4.54, 12.501], [6.561, 0.562, 12.386], [4.171, 4.712, 12.37], [1.963, 0.604, 12.542], [11.184, 3.284, 13.415], [8.888, 7.246, 13.392], [13.484, 7.259, 13.42], [6.542, 3.237, 13.489], [8.861, 1.914, 14.469], [11.17, 5.943, 14.324], [4.246, 1.949, 14.402], [6.546, 5.932, 14.388], [1.944, 0.604, 15.34], [4.253, 4.606, 15.268], [6.553, 0.598, 15.291], [8.86, 4.59, 15.315], [6.55, 3.276, 16.321], [8.867, 7.256, 16.259], [11.178, 3.287, 16.279], [13.475, 7.239, 16.283], [8.872, 1.934, 17.243], [11.168, 5.93, 17.19], [4.25, 1.936, 17.195], [6.544, 5.926, 17.225], [4.241, 4.595, 18.2], [1.938, 0.598, 18.188], [8.868, 4.614, 18.186], [6.559, 0.581, 18.141]]}}], "notes_on_the_results": {"notes": ["in 1 of its 2 cells the two crystals have mixed, so the interface isn't abrupt: the barrier there is that of the mixed layer found, and not of the contact's own crystal and face, and the interface energy includes the heat of that reaction, as far as this thin cell and short search let it go", "the search could add or remove atoms at the chemical potentials given, as if from a reservoir, and the interface energy includes what that gained; had the two crystals been their only source, with pure elements left over, the same cells would give 2.77 J/m², or less if those elements reacted in turn"]}, "run_times": ["structure search with the learned potential PET-MAD, 2 runs (159 to 188 atoms): 673 to 1,209 s each on 16 vCPUs (AMD EPYC).", "r²SCAN relaxation in our DFT code, 2 runs (159 to 188 atoms): 169 to 503 s each on 16 vCPUs (Intel Xeon).", "r²SCAN single point in our DFT code (159 atoms): 587 s on 16 vCPUs (Intel Xeon).", "r²SCAN single point in our DFT code (188 atoms): 299 s on 16 vCPUs (Intel Xeon)."]}